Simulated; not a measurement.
{"formula": "CsCu3O2", "space_group": "P-3m1", "property": "electric field gradients and quadrupole couplings", "method": {"name": "r²SCAN", "program": "dft", "known_error": "In our tests on 74 crystals, 83 quadrupole couplings of various elements lay typically 10% from the measured ones, and within 25% four times in five, though small ones can be far off."}, "notes": ["The gradients are for atoms at rest. Vzz is the tensor's principal value of largest size. A coupling is the size of eQVzz/h, for the isotope's tabulated quadrupole moment Q (Stone, IAEA, INDC(NDS)-0833, 2021).", "The remaining notes are on the crystal's structure and ground state.", "r²SCAN puts Cu's and Ag's filled d levels too high, so such a compound's gap is typically 0.8 to 1.5 eV too narrow, and can close."], "structure": {"cell": {"a": 5.106, "c": 5.59}, "sites": [["Cs", "1a", 0, 0, 0], ["Cu", "3f", 0.5, 0, 0.5], ["O", "2d", "1/3", "2/3", 0.3047]], "relaxed_in": "r²SCAN", "starting_structure": "a measured one from the Crystallography Open Database"}, "values": {"sites": {"Cs": {"Vzz_1e21_V_per_m2": 0.51, "asymmetry": 0.0, "isotope": "133Cs", "quadrupole_coupling_size_MHz": 0.042, "highest_NQR_line_MHz": 0.009}, "Cu": {"Vzz_1e21_V_per_m2": -7.34, "asymmetry": 0.03, "Vzz_axis": "towards a neighbouring O", "isotope": "63Cu", "quadrupole_coupling_size_MHz": 39.0, "highest_NQR_line_MHz": 19.5}, "O": {"Vzz_1e21_V_per_m2": 0.86, "asymmetry": 0.0, "isotope": "17O", "quadrupole_coupling_size_MHz": 0.532, "highest_NQR_line_MHz": 0.16}}}, "ground_state": {"method": "r²SCAN", "program": "dft", "energy_above_hull_meV_per_atom": 0, "magnetic_order": "none"}, "notes_on_the_results": {"notes": ["Among the atoms of Cu, Vzz lies along 3 different directions.", "By Löwdin's projections, Cu's d orbitals hold 9.63 electrons, and dxy + dx²−y² − (dxz + dyz)/2 − dz² is +0.31, with z along the axis of Vzz. These counts move charge from anions to cations, so they compare only between sites with like neighbours, and to about 0.03 electron. A positive imbalance makes Vzz more positive, but uneven p orbitals, which aren't counted, often outweigh it."]}, "run_times": {"this_property": ["r²SCAN single point with electric field gradients (6 atoms, 448 k-points): 8 s on 4 vCPUs (AMD EPYC).", "r²SCAN single point (6 atoms, 448 k-points): 10 s on 4 vCPUs (AMD EPYC).", "Together these used 72 vCPU-seconds."]}}